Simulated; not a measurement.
{"formula": "Zr5AlPb3", "space_group": "P6_3/mcm", "property": "optical response and colour of a metal", "method": {"name": "r²SCAN", "program": "dft", "known_error": "In our tests on 21 metals, its reflectance near 633 nm missed the measured one by 4 percentage points in the median, but by 19 to 28 in copper, TiN and AuAl₂, and in an earlier test by 38 in VN."}, "notes": ["The spectrum is that of independent particles, without local fields or spin–orbit coupling. The free electrons' damping isn't calculated, but taken as 0.1 eV. The transitions between bands are smeared by 0.1 eV, and their lifetimes, which would smooth peaks and dips, are left out.", "A reflectance is a flat surface's at normal incidence, and the colour is that of its mirror reflection in daylight. They and ε are means over polarisations. The film is free-standing and has that mean ε, and the sunlight is AM1.5G. The sphere is far smaller than the wavelength, and a value for a range is a mean over photon energy.", "The lowest plasmon is taken as the first energy at which ε₁ rises through zero with an ε₂ under 2, or under 5 if that zero is sharp. The strongest peak of energy loss can lie far higher. Over 8 eV ε₁ often grazes zero, so the plasmon can be many eV wide, and another zero could have counted. Its energy hasn't been tested against measurement."], "structure": {"cell": {"a": 8.824, "c": 5.945}, "sites": [["Zr", "4d", "1/3", "2/3", 0], ["Zr", "6g", 0.2664, 0, 0.25], ["Al", "2b", 0, 0, 0], ["Pb", "6g", 0.6137, 0, 0.25]], "relaxed_in": "r²SCAN", "starting_structure": "a calculated one from the Materials Project"}, "values": {"unscreened_plasma_energy_of_free_electrons_eV": 2.7, "least_unscreened_plasma_energy_over_polarisations_eV": 1.9, "polarisation_of_plasmon_and_onset": "along c", "lowest_plasmon_eV": 16.23, "interband_onset_eV": null, "reflectance_percent": {"450 nm": 45, "550 nm": 49, "633 nm": 52, "650 nm": 52}, "permittivity_at_633_nm": {"ε1": 5.5, "ε2": 21}, "interband_ε2": {"0.5 eV": 40, "0.75 eV": 36, "1 eV": 23, "1.25 eV": 18, "1.5 eV": 23, "2 eV": 21, "3 eV": 14, "5 eV": 13}, "colour_CIELAB": {"L*": 76, "a*": 1, "b*": 5, "C*": 5}, "sunlight_absorbed_by_an_opaque_piece_percent": 48, "daylight_through_a_10_nm_film_percent": 24, "width_of_hyperbolic_range_eV": 0.0, "absorption_of_a_small_sphere_in_water_um2_per_um3": {"400 to 700 nm": 13, "700 to 1350 nm": 5.0}, "mean_interband_ε2_from_800_to_2500_nm": 27}, "ground_state": {"method": "r²SCAN", "program": "dft", "energy_above_hull_meV_per_atom": 0, "magnetic_order": "none"}, "notes_on_the_results": {"notes": ["The free electrons' plasma energy is 2.70 eV (1.9 across c and 3.8 along c). The plasmon is given for light polarised along c, where the crystal conducts best. That polarisation's ε₁ first rises through zero at 1.29 eV, but with an ε₂ of 25 that is too damped to count as a plasmon. The lowest zero that is sharp, or has little loss, is the plasmon at 16.23 eV.", "For light polarised along c, the ε₂ of the transitions between bands is already over 1 at 0.3 eV, the lowest energy that is looked at, so no onset is given. A clear window, in which it stays under 1 just above the plasmon, is looked for only where the plasmon lies under 5 eV.", "At 633 nm, by axis, ε is 9.4 + 23i across c and −2.2 + 17i along c. Depending on the polarisation, it reflects 51% across c and 54% along c, a contrast of 2 points by the unrounded values.", "The absorption of a small sphere of it in water has no strong, clear peak between 0.5 and 5 eV, but rises to 40 μm² per μm³ by 5 eV. The sphere's plasmon needs ε₁ near −3.5 and a small ε₂.", "From 1.41 eV to 2.20 eV, ε₁ is negative for one polarisation and positive for another, and that is the widest of several such stretches. But to count as hyperbolic it has to be larger in size than ε₂ in both, and no such range is 0.05 eV wide. Within that stretch it comes nearest at 1.64 eV, where ε is 12 + 20i across c and −4.8 + 22i along c."]}, "run_times": {"this_property": ["r²SCAN single point with independent-particle optics (18 atoms, 200 k-points, 163 empty bands): 57 min on 4 vCPUs (AMD EPYC)."]}}